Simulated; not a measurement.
{"formula": "C16H16N2OS", "space_group": "P-1", "property": "Bader charges", "method": {"name": "r²SCAN+rVV10, with Bader's analysis of the density", "program": "our DFT code", "known_error": "In our tests on over 100 crystals, our DFT code's and VASP's mean charges of an element differed by 0.01 e in the median, and by about 0.3 e at most, in perchlorates, where our DFT code's match a calculation with all the electrons."}, "notes": ["Sites are numbered by element in the order of the structure's list, and are given only where an element's atoms differ by 0.05 e or more.", "A Bader charge is not an oxidation state: in a salt it's usually smaller, and in an alloy it also counts how the atoms share the space.", "Our own script averages the atoms' charges, and gives any maximum of the density on a bond between two like atoms of a non-metal or metalloid to those atoms.", "The remaining notes are on the crystal's structure and ground state.", "In a crystal of molecules, the gap in r²SCAN+rVV10 was typically 35 to 45% narrower than by G₀W₀ in our tests."], "structure": {"cell": {"a": 7.838, "b": 9.011, "c": 10.621, "alpha": 86, "beta": 71.1, "gamma": 79.41}, "sites": [["C", "2i", 0.0091, 0.1853, 0.2787], ["C", "2i", 0.1166, 0.8955, 0.6164], ["C", "2i", 0.1218, 0.0479, 0.6272], ["C", "2i", 0.1895, 0.1743, 0.0385], ["C", "2i", 0.2166, 0.5013, 0.8483], ["C", "2i", 0.2272, 0.8172, 0.5013], ["C", "2i", 0.2394, 0.1231, 0.5271], ["C", "2i", 0.2435, 0.2864, 0.542], ["C", "2i", 0.2453, 0.6869, 0.1331], ["C", "2i", 0.2661, 0.5849, 0.2336], ["C", "2i", 0.3438, 0.8914, 0.4001], ["C", "2i", 0.3506, 0.0425, 0.4136], ["C", "2i", 0.399, 0.7301, 0.04], ["C", "2i", 0.403, 0.4333, 0.8538], ["C", "2i", 0.4277, 0.3289, 0.9528], ["C", "2i", 0.4404, 0.5257, 0.2391], ["H", "2i", -0.0072, 0.0507, 0.1329], ["H", "2i", 0.0298, 0.1111, 0.713], ["H", "2i", 0.1106, 0.7333, 0.1262], ["H", "2i", 0.1687, 0.3571, 0.4824], ["H", "2i", 0.1316, 0.4152, 0.8578], ["H", "2i", 0.1472, 0.5503, 0.3069], ["H", "2i", 0.1459, 0.581, 0.9295], ["H", "2i", 0.1816, 0.3204, 0.6457], ["H", "2i", 0.2203, 0.6995, 0.4926], ["H", "2i", 0.2338, 0.3269, 0.1475], ["H", "2i", 0.2259, 0.5616, 0.7544], ["H", "2i", 0.3841, 0.3076, 0.5088], ["H", "2i", 0.3851, 0.8113, 0.9621], ["H", "2i", 0.4319, 0.8318, 0.3108], ["H", "2i", 0.445, 0.0983, 0.3345], ["H", "2i", 0.4567, 0.4452, 0.3169], ["O", "2i", 0.0633, 0.2965, 0.3027], ["N", "2i", 0.0605, 0.1294, 0.151], ["N", "2i", 0.2743, 0.2841, 0.0535], ["S", "2i", 0.2316, 0.0909, 0.8924]], "relaxed_in": "r²SCAN+rVV10", "starting_structure": "a measured one from the Crystallography Open Database"}, "values": {"mean_charges_e": {"C": 0.14, "H": 0.1, "O": -1.22, "N": -1.32, "S": -0.03}, "charges_of_unlike_sites_e": {"C1": 1.45, "C2": -0.04, "C3": -0.04, "C4": 0.76, "C5": -0.01, "C6": -0.03, "C7": 0.02, "C8": -0.02, "C9": -0.05, "C10": -0.05, "C11": -0.03, "C12": -0.04, "C13": -0.02, "C14": 0.02, "C15": 0.35, "C16": -0.04, "H1": 0.48, "H2": 0.05, "H3": 0.05, "H4": 0.05, "H5": 0.03, "H6": 0.07, "H7": 0.03, "H8": 0.02, "H9": 0.07, "H10": 0.51, "H11": 0.02, "H12": 0.02, "H13": 0.08, "H14": 0.08, "H15": 0.05, "H16": 0.04}, "mean_basin_volumes_Å3": {"C": 10.1, "H": 6.3, "O": 16.9, "N": 13.8, "S": 30.5}}, "ground_state": {"method": "r²SCAN+rVV10", "program": "our DFT code", "energy_above_hull_meV_per_atom": 155, "magnetic_order": "none"}, "notes_on_the_results": {"notes": ["The basins leave out 3% of the cell, where the density is under 0.001 electrons per bohr³."]}, "run_times": {"this_property": ["Our DFT code, r²SCAN+rVV10 single point with Bader charges (72 atoms, 60 k-points): 72 s on 16 vCPUs (Intel Xeon)."]}}